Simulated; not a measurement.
{"material": "amorphous SiO₂/largely crystalline HfO₂ with an oxide layer of 75% Pm and 25% Ce", "family": "dipole layers between amorphous silica and largely crystalline hafnia", "design": {"dopant": "Ce", "codopant": "Pm", "share": 75}, "added_cations_1e14_per_cm2": {"Ce": 1.81, "Pm": 5.44}, "method": "Learned potentials made this structure. NEP89 quenched the two films, and PET-MAD relaxed them, and then, with every mass set to 25 u, melted the middle of the stack at 5000 K, held it at 3200 K for 4.5 ps, cooled it to 1400 K in 9 ps and then to 100 K, and relaxed it. r²SCAN in our DFT code at 500 eV (PAW, Γ point, dipole correction) then relaxed it for up to 12 steps, towards 0.12 eV/Å. Atoms tagged 0 stayed where the potentials put them, and those tagged 2 moved as one body. The undoped stacks' and crystalline oxides' values were calculated beforehand in our DFT code, with the same PAW files. A threshold shift is the vacuum step of a blank, which is the same stack with a layer of HfO₂, less this stack's. The learned potential is poor for open 4f shells, so it melted La in place of Pm, and only the DFT relaxation tells the two apart. There Pm is trivalent, with its 4f electrons held in the core, so their levels are left out of the gap.", "check_against_measurements": "This method missed its check: for six elements, differences between mean shifts were 0.32 V off, where 0.25 was allowed and predicting no change gives 0.44. That supports a large change's direction, and not its size. The other quantities are unchecked. No measured shift was compared for Ce. No measured shift was compared for Pm.", "limits": "There is no silicon channel, gate metal or fixed charge, and the layer was put at the interface by hand. The potentials have no explicit long-range electrostatics. PET-MAD's energies favour large dipoles more than r²SCAN's do, so it probably exaggerates differences between layers. The slab's free faces can set its gap. The melt's height is fixed by an assumed volume for each oxide, which the added thickness mostly repeats.", "note": "This is one small glass. Its step scatters from glass to glass by 0.6 to 1.2 V, depending on the layer, so only the mean of many is a prediction. A state's shares are as our DFT code divides it among the atoms, and another division would give other shares.", "caution": "Some of these results are doubtful; see the notes after them.", "zero_of_the_shifts": "The blank only adds HfO₂ to HfO₂, which should shift nothing, yet its vacuum step lies 0.26 ± 0.05 V from that of the stack with no layer, for an unknown cause. So the zero of these shifts is unsure by about that much, and those from the blank were mostly more negative than the measured ones.", "threshold_shift_of_all_cells_V": {"mean": -0.546, "standard_error": 0.064, "cells": 127, "mean_from_the_stack_with_no_layer": -0.279}, "r2SCAN": {"vacuum_step_hafnia_less_silica_eV": -1.649, "slab_gap_eV": 1.244, "highest_filled_state_shares": {"O": 0.95, "Si": 0.0, "Hf": 0.04, "Pm": 0.0, "Ce": 0.0}, "lowest_empty_state_shares": {"O": 0.04, "Si": 0.0, "Hf": 0.0, "Pm": 0.0, "Ce": 0.96}, "threshold_shift_V": 0.633, "largest_force_left_eV_per_angstrom": 0.063, "dopants": {"Ce": {"effective_coordination_number": 5.0, "oxygen_bond_angstrom": 2.247, "share_of_its_oxygens_on_Si": 1.0, "share_of_its_oxygens_on_Hf": 0.25}, "Pm": {"effective_coordination_number": 5.33, "oxygen_bond_angstrom": 2.364, "share_of_its_oxygens_on_Si": 0.38, "share_of_its_oxygens_on_Hf": 0.77}}, "Si_O_Si_bridges": 37, "oxygens_on_one_Si": 23, "O_O_bonds": 0}, "structure_from_the_learned_potentials": {"cell_angstrom": [10.5, 10.5, 30.0], "elements": "O Si O O O Si Si Si Si O O Si O O O O Si O O O O O O Si O Si O O O O O Si O O O O Si O O Si O O Si O Si Si O O O Si Si Si Si O Si Si O Si O O O Si Si O O O O O O O O O O Hf O O O Hf Hf Hf O O O Hf O O O O Hf Hf Hf Hf O Hf Hf O O O O O Hf Hf O O O Hf Hf Hf O O O O O O O Hf O O O O O O O Hf O O Hf Hf Hf O O Hf O O O O Hf O O O O O O Hf O Pm Pm Ce O Pm O O Pm Pm O Pm O O Ce O O O O O O", "tags": "100111011111110000011000110101110111101010111000010100011101000001110001222211122121211111112122112221212221222211121112211212122111221122112212111111111111111111111", "positions_angstrom": [[2.795, 8.142, 11.752], [4.524, 10.298, 6.131], [1.972, 4.996, 6.677], [3.33, 10.374, 10.212], [3.033, 2.283, 12.775], [2.788, 0.742, 13.358], [3.104, 3.962, 7.247], [9.756, 7.67, 12.517], [5.777, 7.298, 10.522], [1.086, 9.064, 10.059], [9.788, 9.187, 13.088], [8.138, 1.33, 11.171], [4.23, 4.486, 13.396], [6.778, 5.034, 12.862], [4.598, 0.019, 7.769], [3.506, 0.895, 5.468], [0.924, 6.164, 7.142], [7.426, 4.479, 6.524], [9.435, 8.549, 8.841], [0.49, 6.97, 13.372], [7.159, 6.497, 10.297], [1.912, 10.171, 7.072], [0.801, 6.593, 8.711], [9.848, 1.529, 6.475], [7.753, 0.209, 12.305], [0.174, 5.625, 14.374], [3.828, 8.836, 5.907], [2.072, 0.902, 14.832], [4.62, 3.964, 6.58], [3.899, 7.383, 14.87], [4.543, 3.609, 10.862], [0.151, 7.814, 9.61], [3.237, 8.404, 8.425], [2.379, 4.802, 11.786], [9.949, 6.356, 15.606], [3.213, 3.623, 18.974], [2.241, 9.518, 11.102], [7.57, 10.186, 7.724], [7.035, 2.276, 10.45], [2.565, 8.672, 6.951], [8.318, 7.123, 12.914], [9.697, 3.078, 6.882], [6.805, 6.634, 13.122], [5.684, 7.418, 12.2], [5.172, 6.822, 15.7], [2.15, 1.126, 6.35], [9.974, 0.565, 7.788], [9.91, 5.659, 6.758], [6.497, 2.114, 7.111], [3.504, 3.698, 12.141], [7.138, 0.727, 6.54], [8.666, 10.33, 13.582], [8.919, 4.444, 7.23], [8.658, 4.427, 8.848], [4.135, 9.626, 9.054], [4.651, 4.645, 9.603], [5.37, 8.721, 9.789], [1.675, 2.94, 19.223], [6.092, 4.233, 8.726], [1.79, 0.03, 12.271], [2.488, 2.455, 7.246], [8.942, 10.105, 8.606], [6.124, 3.7, 7.183], [1.508, 7.546, 6.468], [8.492, 1.073, 5.696], [4.639, 6.166, 10.14], [8.806, 0.352, 10.035], [10.066, 7.226, 11.002], [3.309, 4.565, 8.712], [6.03, 0.002, 5.595], [0.724, 1.404, 5.618], [7.899, 9.715, 14.874], [3.635, 2.769, 22.714], [5.385, 3.886, 22.996], [0.138, 5.296, 22.514], [5.378, 5.257, 24.465], [1.679, 6.418, 19.975], [8.849, 7.97, 19.286], [7.269, 5.251, 20.364], [7.138, 1.303, 24.105], [7.135, 0.046, 22.523], [8.837, 4.059, 20.908], [1.884, 0.007, 24.477], [7.355, 0.38, 20.41], [7.132, 8.02, 22.706], [8.903, 6.626, 20.844], [9.714, 6.25, 18.572], [5.432, 7.879, 16.926], [5.837, 3.764, 14.524], [2.166, 8.189, 19.062], [10.42, 5.293, 20.275], [8.838, 2.919, 14.142], [3.623, 5.297, 22.514], [9.842, 2.087, 17.571], [8.888, 3.885, 22.999], [8.882, 5.259, 24.466], [3.744, 9.526, 18.692], [5.343, 4.509, 20.795], [8.89, 0.007, 24.475], [5.385, 0.008, 24.479], [5.382, 9.138, 23.006], [3.459, 5.212, 20.338], [3.632, 0.045, 22.522], [1.985, 8.342, 17.085], [0.137, 2.77, 22.716], [3.628, 6.548, 24.099], [1.885, 3.887, 23.002], [0.166, 0.019, 20.427], [0.137, 0.047, 22.518], [0.131, 8.021, 22.709], [5.389, 2.45, 24.525], [1.877, 7.7, 24.529], [7.863, 1.743, 17.284], [5.544, 9.431, 20.802], [5.918, 1.598, 19.885], [3.636, 1.3, 24.105], [6.924, 6.988, 19.268], [9.823, 0.19, 16.983], [8.574, 8.285, 17.178], [1.888, 2.449, 24.532], [5.383, 7.697, 24.527], [0.191, 8.978, 19.074], [7.287, 9.592, 18.858], [7.13, 6.55, 24.095], [0.216, 3.68, 18.933], [7.128, 5.296, 22.51], [5.457, 8.383, 18.968], [8.883, 9.138, 23.002], [0.137, 1.298, 24.106], [1.574, 2.084, 17.738], [5.732, 0.223, 16.917], [7.678, 10.243, 16.812], [7.139, 2.771, 22.712], [8.878, 7.7, 24.526], [9.151, 1.191, 19.734], [1.782, 4.032, 20.872], [1.881, 9.138, 23.002], [3.63, 8.02, 22.715], [10.155, 3.036, 15.89], [1.966, 9.409, 20.827], [1.882, 5.258, 24.476], [8.886, 2.45, 24.532], [8.907, 9.393, 20.925], [0.131, 6.552, 24.099], [6.933, 2.393, 13.742], [0.058, 8.717, 15.967], [2.226, 3.057, 15.658], [2.933, 6.487, 13.023], [9.816, 4.578, 13.528], [8.011, 5.86, 16.842], [9.543, 1.052, 14.13], [9.008, 2.56, 11.876], [3.913, 9.822, 15.899], [3.793, 0.682, 20.325], [4.056, 6.978, 19.462], [5.842, 2.754, 17.746], [7.601, 4.041, 15.509], [1.547, 1.557, 20.166], [7.764, 4.298, 10.718], [4.581, 2.705, 15.723], [1.707, 5.185, 14.656], [4.073, 10.364, 13.696], [7.253, 4.367, 18.577], [6.497, 6.957, 14.698], [5.267, 5.287, 16.156]]}, "structure_after_r2SCAN": {"cell_angstrom": [10.5, 10.5, 30.0], "elements": "O Si O O O Si Si Si Si O O Si O O O O Si O O O O O O Si O Si O O O O O Si O O O O Si O O Si O O Si O Si Si O O O Si Si Si Si O Si Si O Si O O O Si Si O O O O O O O O O O Hf O O O Hf Hf Hf O O O Hf O O O O Hf Hf Hf Hf O Hf Hf O O O O O Hf Hf O O O Hf Hf Hf O O O O O O O Hf O O O O O O O Hf O O Hf Hf Hf O O Hf O O O O Hf O O O O O O Hf O Pm Pm Ce O Pm O O Pm Pm O Pm O O Ce O O O O O O", "tags": "100111011111110000011000110101110111101010111000010100011101000001110001222211122121211111112122112221212221222211121112211212122111221122112212111111111111111111111", "positions_angstrom": [[2.77, 8.185, 11.726], [4.524, 10.298, 6.131], [1.972, 4.996, 6.677], [3.338, 10.399, 10.197], [3.066, 2.318, 12.802], [2.83, 0.745, 13.324], [3.104, 3.962, 7.247], [9.831, 7.701, 12.482], [5.796, 7.319, 10.476], [1.078, 9.11, 10.029], [9.889, 9.235, 12.994], [8.125, 1.346, 11.13], [4.266, 4.564, 13.286], [6.813, 5.12, 12.786], [4.598, 0.019, 7.769], [3.506, 0.895, 5.468], [0.924, 6.164, 7.142], [7.426, 4.479, 6.524], [9.435, 8.549, 8.841], [0.532, 7.013, 13.394], [7.181, 6.538, 10.242], [1.912, 10.171, 7.072], [0.801, 6.593, 8.711], [9.848, 1.529, 6.475], [7.76, 0.213, 12.257], [0.191, 5.626, 14.343], [3.828, 8.836, 5.907], [2.152, 0.881, 14.814], [4.62, 3.964, 6.58], [3.915, 7.393, 14.755], [4.545, 3.59, 10.829], [0.171, 7.833, 9.59], [3.237, 8.404, 8.425], [2.357, 4.777, 11.736], [9.943, 6.355, 15.558], [3.271, 3.628, 18.759], [2.229, 9.567, 11.075], [7.57, 10.186, 7.724], [7.013, 2.287, 10.432], [2.565, 8.672, 6.951], [8.368, 7.206, 12.843], [9.697, 3.078, 6.882], [6.855, 6.719, 13.037], [5.715, 7.484, 12.141], [5.216, 6.903, 15.586], [2.15, 1.126, 6.35], [9.974, 0.565, 7.788], [9.91, 5.659, 6.758], [6.497, 2.114, 7.111], [3.511, 3.706, 12.1], [7.138, 0.727, 6.54], [8.736, 10.348, 13.483], [8.919, 4.444, 7.23], [8.658, 4.427, 8.848], [4.135, 9.626, 9.054], [4.658, 4.642, 9.587], [5.374, 8.731, 9.756], [1.729, 2.961, 19.024], [6.092, 4.233, 8.726], [1.793, 0.101, 12.231], [2.488, 2.455, 7.246], [8.942, 10.105, 8.606], [6.124, 3.7, 7.183], [1.508, 7.546, 6.468], [8.492, 1.073, 5.696], [4.666, 6.155, 10.15], [8.812, 0.367, 10.019], [10.158, 7.21, 10.992], [3.309, 4.565, 8.712], [6.03, 0.002, 5.595], [0.724, 1.404, 5.618], [8.011, 9.671, 14.758], [3.663, 2.835, 22.472], [5.413, 3.952, 22.754], [0.166, 5.362, 22.272], [5.406, 5.323, 24.222], [1.704, 6.448, 19.711], [8.85, 8.004, 19.099], [7.295, 5.286, 20.12], [7.166, 1.369, 23.863], [7.164, 0.112, 22.281], [8.865, 4.102, 20.672], [1.912, 0.073, 24.235], [7.365, 0.455, 20.186], [7.161, 8.086, 22.464], [8.933, 6.681, 20.644], [9.666, 6.242, 18.37], [5.425, 8.031, 16.749], [5.876, 3.847, 14.432], [2.182, 8.233, 18.826], [10.45, 5.328, 20.036], [8.864, 2.973, 14.04], [3.652, 5.363, 22.272], [9.861, 2.107, 17.39], [8.917, 3.951, 22.756], [8.91, 5.326, 24.223], [3.757, 9.596, 18.473], [5.374, 4.561, 20.563], [8.919, 0.073, 24.233], [5.414, 0.074, 24.236], [5.411, 9.204, 22.763], [3.494, 5.248, 20.089], [3.66, 0.111, 22.279], [1.991, 8.439, 16.848], [0.166, 2.836, 22.474], [3.657, 6.614, 23.857], [1.914, 3.953, 22.76], [0.194, 0.055, 20.189], [0.165, 0.114, 22.275], [0.16, 8.088, 22.467], [5.417, 2.516, 24.283], [1.906, 7.766, 24.287], [7.874, 1.79, 17.069], [5.546, 9.499, 20.593], [5.871, 1.605, 19.618], [3.665, 1.366, 23.863], [6.926, 7.024, 19.039], [9.825, 0.198, 16.847], [8.539, 8.284, 17.013], [1.916, 2.516, 24.29], [5.411, 7.764, 24.285], [0.202, 8.98, 18.857], [7.292, 9.647, 18.662], [7.158, 6.616, 23.852], [0.264, 3.692, 18.727], [7.156, 5.362, 22.268], [5.463, 8.437, 18.794], [8.912, 9.204, 22.759], [0.166, 1.365, 23.863], [1.613, 2.086, 17.552], [5.722, 0.302, 16.69], [7.656, 10.292, 16.641], [7.168, 2.837, 22.469], [8.907, 7.766, 24.284], [9.178, 1.245, 19.524], [1.819, 4.072, 20.63], [1.909, 9.204, 22.76], [3.659, 8.087, 22.473], [10.221, 3.066, 15.723], [1.998, 9.453, 20.582], [1.91, 5.324, 24.234], [8.915, 2.516, 24.29], [8.922, 9.465, 20.692], [0.159, 6.618, 23.857], [6.933, 2.468, 13.623], [-0.032, 8.706, 15.879], [2.251, 3.025, 15.552], [2.931, 6.484, 12.941], [9.816, 4.652, 13.42], [7.982, 5.91, 16.717], [9.562, 1.099, 14.028], [9.009, 2.582, 11.807], [3.894, 9.791, 15.792], [3.801, 0.669, 20.106], [4.071, 7.037, 19.247], [5.885, 2.763, 17.567], [7.646, 4.104, 15.389], [1.623, 1.577, 19.972], [7.776, 4.312, 10.712], [4.585, 2.868, 15.646], [1.709, 5.13, 14.611], [4.103, 10.341, 13.608], [7.273, 4.387, 18.355], [6.549, 7.037, 14.608], [5.388, 5.408, 16.117]]}, "notes_on_the_results": {"known_limit": "Where our DFT code holds a lanthanide's 4f shell in the core, it uses pslibrary's PAW files with an added f projector. That projector was set by agreement with VASP, so a repeat in VASP isn't wholly independent. "}, "run_times": ["melt and quench of 2 cells with the learned potential PET-MAD, 64 runs (165 atoms): 2,588 to 6,067 s each on 4 vCPUs (AMD EPYC, Intel Xeon).", "r²SCAN relaxation in our DFT code, 128 runs (165 atoms): 529 to 2,604 s each on 16 vCPUs (AMD EPYC, Intel Xeon).", "HSE06 single point in our DFT code, 4 runs (165 atoms): 817 to 1,322 s each on 16 vCPUs (AMD EPYC, Intel Xeon)."]}